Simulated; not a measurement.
{"formula": "Ti5Se4", "space_group": "I4/m", "property": "surface energy and work function", "of": {"face": "(1 1 0)", "termination": "Se, with Ti at 0.12 Å beneath it as cut"}, "method": {"name": "r²SCAN on a slab", "program": "dft", "known_error": "In our r²SCAN tests on four faces of Fe and Ni, work functions were 0.25 to 1.0 eV too low, and Fe's mean surface energy matched measurement; other magnets' are untested."}, "notes": ["The slab was started in the crystal's magnetic order, and no other was tried at the face.", "The surface stress is rough: in our test on one face of a metal, it went from 0.8 to 1.9 N/m with the mesh and the thickness.", "The moments are sizes, for each element's outermost atoms, however deep those lie. Each is within a sphere whose radius is about 0.4 of its atom's shortest bond, so a change in that bond at the face changes the value by that alone.", "The cut breaks 8.3 Ti–Se (2.62 Å) and 8.3 Ti–Ti (3.30 Å) bonds per nm², for the two new faces together.", "The slab is bare and stoichiometric. A learned potential (PET-OMat) chose its cut and starting positions, from which r²SCAN relaxed it. A reconstruction may have been missed, and no other thickness was tried."], "caution": "The crystal's structure or ground state is in some doubt; see the notes after the results.", "structure": {"cell": {"a": 9.728, "c": 3.509}, "sites": [["Ti", "2a", 0, 0, 0], ["Ti", "8h", 0.3064, 0.3759, 0], ["Se", "8h", 0.0605, 0.2703, 0]], "relaxed_in": "r²SCAN", "starting_structure": "a calculated one from the Materials Project", "slab": {"atoms": 36, "thickness_A": 13.7, "surface_cell": {"a": 7.02, "b": 7.13, "gamma": 75.6}}}, "values": {"surface_energy_J_per_m2": 0.49, "work_function_eV": 3.58, "tensile_surface_stress_averaged_over_directions_N_per_m": -0.5, "outer_atoms_move_out_from_slab_middle_A": {"Se": 0.03}, "moment_within_spheres_of_topmost_atoms_μB": {"Ti": 0.9}, "their_moment_within_spheres_in_the_crystal_μB": {"Ti": 0.63}}, "ground_state": {"method": "r²SCAN", "program": "dft", "energy_above_hull_meV_per_atom": 0, "magnetic_order": "antiferromagnetic", "kind_of_order_is_decided_in_this_method": false}, "notes_on_the_results": {"notes": ["The remaining notes are on the crystal's structure and ground state.", "The magnetic order is undecided, since the lowest states are too close to rank with confidence. Only some starts reach its moments, and DFT often gives such a metal moments that the real one lacks, so this one's may not be real.", "In its magnetic order, a distortion strains the crystal by up to 1.3% and shifts atoms by up to 0.05 Å, which is averaged out in the structure that is given."]}, "run_times": {"this_property": ["The learned potential PET-OMat, first guess at the structure, which DFT may not use (18 atoms): 7 s on 4 vCPUs (AMD EPYC).", "The learned potential PET-OMat, screening and relaxations of candidate slabs, 3 runs (at most 96 atoms): from 53 s (1 face) to 2.5 min (13 faces) on 16 vCPUs (Intel Xeon), summing to 4.5 min.", "r²SCAN relaxation in a fixed cell, 2 runs (spin-polarised, cell with vacuum, 4 steps): 7.1 min (36 atoms, 36 k-points) and 38 min (54 atoms, 24 k-points) on 16 vCPUs (AMD EPYC).", "r²SCAN relaxation in a fixed cell (72 atoms, 18 k-points, spin-polarised, cell with vacuum, 5 steps): 14 min on 32 vCPUs (AMD EPYC).", "r²SCAN single point, 4 runs (spin-polarised): from 3.1 min (18 atoms, 672 k-points) to 8.7 min (18 atoms, 704 k-points) on 16 vCPUs (AMD EPYC), summing to 24 min.", "r²SCAN single point, 2 runs (spin-polarised, cell with vacuum): 12 min (54 atoms, 48 k-points) and 40 min (72 atoms, 32 k-points) on 32 vCPUs (AMD EPYC).", "Together these used 55 vCPU-hours.", "These runs were for 3 cuts of its faces together."]}}